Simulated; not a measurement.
{"material": "amorphous SiO₂/largely crystalline HfO₂ with an oxide layer of 75% Ta and 25% Ce", "family": "dipole layers between amorphous silica and largely crystalline hafnia", "design": {"dopant": "Ce", "codopant": "Ta", "share": 75}, "added_cations_1e14_per_cm2": {"Ce": 1.81, "Ta": 5.44}, "method": "Learned potentials made this structure. NEP89 quenched the two films, and PET-MAD relaxed them, and then, with every mass set to 25 u, melted the middle of the stack at 5000 K, held it at 3200 K for 4.5 ps, cooled it to 1400 K in 9 ps and then to 100 K, and relaxed it. r²SCAN at 500 eV (PAW, Γ point, dipole correction) then relaxed it for up to 12 steps, towards 0.12 eV/Å. Atoms tagged 0 stayed where the potentials put them, and those tagged 2 moved as one body. The undoped stacks' and crystalline oxides' values were calculated beforehand in the DFT code, with the same PAW files. A threshold shift is the vacuum step of a blank, which is the same stack with a layer of HfO₂, less this stack's.", "check_against_measurements": "This method missed its check: for six elements, differences between mean shifts were 0.32 V off, where 0.25 was allowed and predicting no change gives 0.44. That supports a large change's direction, and not its size. The other quantities are unchecked. No measured shift was compared for Ce.", "limits": "There is no silicon channel, gate metal or fixed charge, and the layer was put at the interface by hand. The potentials have no explicit long-range electrostatics. PET-MAD's energies favour large dipoles more than r²SCAN's do, so it probably exaggerates differences between layers. The slab's free faces can set its gap. The melt's height is fixed by an assumed volume for each oxide, which the added thickness mostly repeats.", "note": "This is one small glass. Its step scatters from glass to glass by 0.6 to 1.2 V, depending on the layer, so only the mean of many is a prediction. A state's shares are as the DFT code divides it among the atoms, and another division would give other shares.", "zero_of_the_shifts": "The blank only adds HfO₂ to HfO₂, which should shift nothing, yet its vacuum step lies 0.26 ± 0.05 V from that of the stack with no layer, for an unknown cause. So the zero of these shifts is unsure by about that much, and those from the blank were mostly more negative than the measured ones.", "threshold_shift_of_all_cells_V": {"mean": -0.377, "standard_error": 0.063, "cells": 125, "mean_from_the_stack_with_no_layer": -0.113}, "r2SCAN": {"vacuum_step_hafnia_less_silica_eV": -1.256, "slab_gap_eV": 1.583, "highest_filled_state_shares": {"O": 0.95, "Si": 0.0, "Hf": 0.05, "Ce": 0.0, "Ta": 0.0}, "lowest_empty_state_shares": {"O": 0.04, "Si": 0.0, "Hf": 0.0, "Ce": 0.96, "Ta": 0.0}, "threshold_shift_V": 0.201, "largest_force_left_eV_per_angstrom": 0.096, "dopants": {"Ce": {"effective_coordination_number": 4.54, "oxygen_bond_angstrom": 2.211, "share_of_its_oxygens_on_Si": 0.27, "share_of_its_oxygens_on_Hf": 0.55}, "Ta": {"effective_coordination_number": 5.06, "oxygen_bond_angstrom": 1.938, "share_of_its_oxygens_on_Si": 0.19, "share_of_its_oxygens_on_Hf": 0.67}}, "Si_O_Si_bridges": 43, "oxygens_on_one_Si": 10, "O_O_bonds": 0}, "structure_from_the_learned_potentials": {"cell_angstrom": [10.5, 10.5, 30.0], "elements": "O Si O O O Si Si Si Si O O Si O O Si O O Si O O O Si O O O O O Si Si Si O O O O O Si O Si O Si O O O Si Si O O O Si Si O O Si O Si O O O O O O Si O O Si O O O O O O Si Hf O O Hf O Hf O Hf O O Hf O Hf O O O O O Hf Hf Hf O O Hf O O O Hf O Hf O Hf O O O O Hf Hf Hf Hf O Hf O O O Hf O O O O O Hf O Hf O O O O Hf O O O O Hf O O O O O Hf O O Ce O O Ce O O O O Ta Ta O Ta O O O O O O Ta O O Ta O O Ta O O", "tags": "000101101000011110101101111000110100010111000001100111101000011001010111222211211122221111112221221122221111221112222112212122111112211121222211111111111111111111111111111", "positions_angstrom": [[9.705, 2.914, 5.388], [5.353, 4.503, 6.798], [2.316, 9.972, 5.912], [6.078, 3.704, 10.671], [0.91, 6.389, 7.728], [0.152, 7.925, 10.648], [5.039, 0.053, 11.797], [0.956, 6.766, 6.129], [1.22, 6.602, 13.18], [6.154, 0.969, 7.994], [7.594, 1.298, 5.826], [10.492, 2.656, 8.538], [0.578, 3.699, 7.442], [7.551, 8.596, 10.667], [4.762, 2.773, 10.857], [1.549, 7.424, 9.995], [1.943, 0.28, 10.829], [9.18, 1.547, 6.164], [5.173, 10.112, 10.232], [6.654, 5.392, 6.419], [0.962, 3.294, 11.598], [2.206, 0.241, 12.453], [1.204, 1.643, 8.916], [6.389, 1.817, 14.248], [6.733, 7.125, 12.674], [5.198, 1.648, 11.915], [0.251, 7.555, 12.239], [7.882, 5.614, 7.424], [3.874, 9.891, 6.449], [2.011, 6.292, 8.914], [6.438, 9.985, 15.414], [6.625, 6.248, 10.121], [5.508, 2.968, 6.281], [2.023, 5.567, 12.262], [10.183, 0.298, 5.815], [0.75, 9.684, 6.378], [4.953, 0.424, 5.746], [7.85, 7.278, 9.725], [9.308, 1.839, 7.763], [2.138, 4.341, 11.246], [10.441, 9.515, 10.299], [3.567, 3.654, 11.431], [0.666, 5.363, 5.306], [6.073, 1.426, 6.428], [3.725, 6.947, 6.611], [9.153, 5.271, 6.58], [5.13, 4.514, 8.419], [2.071, 4.885, 9.698], [9.858, 3.441, 11.372], [10.303, 4.247, 6.121], [4.221, 5.457, 6.154], [9.741, 3.312, 9.776], [0.989, 0.035, 9.471], [8.296, 8.91, 13.477], [6.34, 4.765, 9.509], [3.804, 10.355, 8.013], [8.965, 2.259, 12.085], [2.442, 7.147, 5.675], [4.506, 8.368, 6.374], [0.769, 9.697, 8.011], [0.193, 8.203, 5.912], [7.186, 8.611, 12.28], [6.233, 9.853, 12.559], [7.91, 7.113, 8.075], [4.909, 0.551, 8.963], [1.34, 9.812, 13.448], [7.689, 4.542, 8.646], [4.335, 1.976, 9.513], [3.37, 6.848, 8.208], [3.694, 10.078, 12.52], [9.408, 7.02, 10.114], [7.947, 9.634, 14.954], [1.004, 6.431, 24.256], [0.995, 2.429, 22.688], [1.003, 4.954, 22.872], [4.502, 1.177, 24.268], [9.422, 0.351, 17.778], [0.953, 7.744, 20.553], [2.753, 5.281, 24.688], [0.979, 2.231, 20.579], [5.917, 5.461, 17.606], [0.501, 8.824, 16.003], [6.251, 3.841, 23.162], [6.253, 0.029, 24.694], [1.0, 1.174, 24.268], [7.999, 10.208, 22.874], [7.827, 3.504, 19.287], [2.814, 3.527, 21.052], [6.272, 1.136, 20.448], [5.76, 7.419, 16.26], [9.851, 8.98, 17.665], [4.554, 2.139, 20.535], [8.002, 6.43, 24.258], [4.498, 7.678, 22.68], [1.002, 10.209, 22.866], [5.679, 1.21, 16.08], [2.75, 2.471, 24.642], [7.997, 2.431, 22.682], [4.497, 8.348, 18.71], [7.491, 6.811, 17.024], [6.254, 7.72, 24.636], [8.001, 1.179, 24.266], [4.502, 10.206, 22.879], [2.752, 3.839, 23.166], [9.788, 3.632, 21.037], [8.793, 0.561, 14.925], [9.644, 3.446, 17.374], [1.961, 6.147, 20.075], [6.251, 9.092, 23.164], [9.751, 9.095, 23.152], [2.803, 4.65, 19.171], [10.349, 4.834, 15.973], [7.364, 1.93, 16.821], [4.502, 6.425, 24.263], [2.745, 7.723, 24.633], [9.744, 2.475, 24.644], [7.997, 7.68, 22.673], [9.662, 4.698, 19.182], [6.418, 6.253, 20.779], [9.753, 5.286, 24.686], [4.501, 4.954, 22.873], [9.828, 6.361, 20.419], [9.752, 7.726, 24.623], [4.695, 7.67, 20.637], [4.498, 2.427, 22.683], [2.75, 9.092, 23.158], [0.73, 1.481, 16.16], [1.038, 3.59, 19.082], [8.214, 8.232, 18.564], [4.449, 5.976, 19.473], [8.114, 7.521, 20.502], [9.753, 0.031, 24.684], [6.252, 5.279, 24.686], [9.81, 1.165, 20.366], [2.85, 8.677, 21.002], [8.037, 2.038, 20.639], [2.747, 0.029, 24.687], [2.718, 1.152, 19.96], [8.001, 4.958, 22.871], [1.004, 7.68, 22.669], [6.248, 2.472, 24.637], [9.75, 3.843, 23.167], [6.09, 3.642, 21.096], [9.675, 8.797, 21.062], [3.071, 10.058, 18.204], [6.305, 8.763, 21.023], [1.54, 3.842, 15.368], [8.395, 6.025, 13.414], [8.459, 8.512, 16.049], [3.14, 8.142, 16.541], [3.993, 2.382, 15.717], [0.142, 5.968, 14.233], [4.35, 6.864, 17.414], [2.244, 2.122, 15.153], [4.648, 3.484, 19.047], [6.245, 4.814, 19.476], [1.0, 8.84, 18.812], [9.366, 4.868, 11.907], [4.696, 0.608, 17.839], [3.064, 5.482, 17.329], [2.238, 1.662, 13.285], [7.9, 5.854, 18.889], [2.041, 8.974, 15.083], [8.395, 5.69, 15.645], [2.863, 0.084, 15.707], [7.938, 2.588, 13.695], [10.322, 5.949, 17.607], [7.201, 4.225, 13.409], [9.278, 1.754, 16.533], [2.333, 7.394, 14.021], [9.278, 3.155, 14.912]]}, "structure_after_r2SCAN": {"cell_angstrom": [10.5, 10.5, 30.0], "elements": "O Si O O O Si Si Si Si O O Si O O Si O O Si O O O Si O O O O O Si Si Si O O O O O Si O Si O Si O O O Si Si O O O Si Si O O Si O Si O O O O O O Si O O Si O O O O O O Si Hf O O Hf O Hf O Hf O O Hf O Hf O O O O O Hf Hf Hf O O Hf O O O Hf O Hf O Hf O O O O Hf Hf Hf Hf O Hf O O O Hf O O O O O Hf O Hf O O O O Hf O O O O Hf O O O O O Hf O O Ce O O Ce O O O O Ta Ta O Ta O O O O O O Ta O O Ta O O Ta O O", "tags": "000101101000011110101101111000110100010111000001100111101000011001010111222211211122221111112221221122221111221112222112212122111112211121222211111111111111111111111111111", "positions_angstrom": [[9.705, 2.914, 5.388], [5.353, 4.503, 6.798], [2.316, 9.972, 5.912], [6.133, 3.651, 10.658], [0.91, 6.389, 7.728], [0.173, 7.921, 10.648], [5.146, -0.021, 11.768], [0.956, 6.766, 6.129], [1.393, 6.611, 13.105], [6.154, 0.969, 7.994], [7.594, 1.298, 5.826], [10.492, 2.656, 8.538], [0.578, 3.699, 7.442], [7.595, 8.57, 10.668], [4.821, 2.725, 10.88], [1.562, 7.428, 9.982], [1.982, 0.224, 10.82], [9.18, 1.547, 6.164], [5.28, 10.095, 10.193], [6.654, 5.392, 6.419], [1.064, 3.241, 11.557], [2.338, 0.151, 12.428], [1.204, 1.643, 8.916], [6.622, 1.674, 14.179], [6.894, 7.047, 12.667], [5.24, 1.58, 11.925], [0.35, 7.558, 12.239], [7.882, 5.614, 7.424], [3.874, 9.891, 6.449], [2.011, 6.292, 8.914], [6.767, 9.889, 15.472], [6.626, 6.232, 10.119], [5.508, 2.968, 6.281], [2.116, 5.566, 12.152], [10.183, 0.298, 5.815], [0.75, 9.684, 6.378], [4.953, 0.424, 5.746], [7.868, 7.248, 9.73], [9.308, 1.839, 7.763], [2.218, 4.308, 11.186], [10.448, 9.506, 10.298], [3.653, 3.655, 11.423], [0.666, 5.363, 5.306], [6.073, 1.426, 6.428], [3.725, 6.947, 6.611], [9.153, 5.271, 6.58], [5.13, 4.514, 8.419], [2.107, 4.859, 9.648], [9.96, 3.424, 11.363], [10.303, 4.247, 6.121], [4.221, 5.457, 6.154], [9.771, 3.347, 9.772], [1.004, 0.026, 9.469], [8.439, 8.827, 13.453], [6.342, 4.745, 9.51], [3.804, 10.355, 8.013], [9.072, 2.237, 12.063], [2.442, 7.147, 5.675], [4.506, 8.368, 6.374], [0.769, 9.697, 8.011], [0.193, 8.203, 5.912], [7.286, 8.558, 12.287], [6.316, 9.781, 12.575], [7.91, 7.113, 8.075], [4.909, 0.551, 8.963], [1.529, 9.769, 13.511], [7.689, 4.542, 8.646], [4.328, 1.949, 9.546], [3.37, 6.848, 8.208], [3.795, 9.918, 12.415], [9.427, 6.988, 10.15], [8.254, 9.535, 14.959], [1.58, 6.133, 24.172], [1.572, 2.131, 22.604], [1.58, 4.656, 22.788], [5.078, 0.879, 24.184], [9.716, 0.272, 17.738], [1.494, 7.504, 20.462], [3.33, 4.982, 24.604], [1.547, 1.98, 20.498], [6.429, 5.314, 17.573], [0.937, 8.712, 16.041], [6.827, 3.542, 23.078], [6.83, -0.269, 24.61], [1.576, 0.876, 24.184], [8.576, 9.91, 22.79], [8.398, 3.289, 19.242], [3.39, 3.274, 20.941], [6.871, 0.893, 20.349], [6.229, 7.21, 16.15], [10.27, 8.926, 17.666], [5.15, 1.88, 20.42], [8.578, 6.132, 24.174], [5.075, 7.38, 22.596], [1.578, 9.911, 22.782], [6.011, 1.137, 16.07], [3.327, 2.173, 24.558], [8.573, 2.132, 22.598], [4.969, 8.114, 18.627], [7.954, 6.673, 17.017], [6.83, 7.422, 24.552], [8.577, 0.881, 24.182], [5.079, 9.907, 22.795], [3.328, 3.541, 23.082], [10.373, 3.359, 20.952], [9.112, 0.446, 14.877], [10.101, 3.302, 17.292], [2.416, 5.902, 19.838], [6.828, 8.794, 23.08], [10.327, 8.797, 23.068], [3.354, 4.386, 19.067], [10.738, 4.715, 15.878], [7.717, 1.934, 16.681], [5.079, 6.127, 24.179], [3.322, 7.425, 24.549], [10.32, 2.177, 24.56], [8.574, 7.382, 22.589], [10.24, 4.479, 19.106], [6.958, 5.987, 20.727], [10.329, 4.987, 24.602], [5.077, 4.656, 22.789], [10.368, 6.112, 20.372], [10.328, 7.428, 24.539], [5.246, 7.412, 20.556], [5.075, 2.128, 22.599], [3.327, 8.793, 23.074], [1.09, 1.335, 16.073], [1.592, 3.311, 18.969], [8.715, 8.043, 18.534], [4.954, 5.721, 19.438], [8.664, 7.258, 20.45], [10.329, -0.267, 24.6], [6.828, 4.981, 24.602], [10.397, 0.895, 20.289], [3.397, 8.391, 20.911], [8.632, 1.785, 20.553], [3.323, -0.27, 24.603], [3.27, 0.876, 19.887], [8.578, 4.66, 22.787], [1.58, 7.382, 22.585], [6.825, 2.173, 24.553], [10.326, 3.544, 23.083], [6.629, 3.381, 21.009], [10.223, 8.54, 20.977], [3.544, 9.82, 18.161], [6.861, 8.493, 20.932], [1.91, 3.735, 15.24], [8.59, 6.036, 13.453], [8.863, 8.422, 16.014], [3.569, 7.943, 16.449], [4.308, 2.288, 15.754], [0.398, 5.943, 14.199], [4.821, 6.656, 17.306], [2.586, 2.011, 15.102], [5.238, 3.239, 18.936], [6.804, 4.581, 19.407], [1.466, 8.727, 18.766], [9.508, 4.844, 11.945], [5.154, 0.446, 17.858], [3.628, 5.214, 17.221], [2.517, 1.578, 13.229], [8.449, 5.634, 18.822], [2.422, 8.87, 15.038], [8.787, 5.557, 15.637], [3.311, -0.063, 15.665], [8.169, 2.527, 13.729], [10.849, 5.755, 17.532], [7.453, 4.187, 13.55], [9.631, 1.648, 16.453], [2.593, 7.358, 13.869], [9.632, 3.038, 14.844]]}, "run_times": ["melt and quench of 2 cells with the learned potential PET-MAD, 64 runs (171 atoms): 2,213 to 5,624 s each on 4 vCPUs (AMD EPYC, Intel Xeon).", "r²SCAN relaxation, 128 runs (171 atoms): 453 to 12,162 s each on 16 vCPUs (AMD EPYC, Intel Xeon).", "HSE06 single point, 4 runs (171 atoms): 829 to 1,451 s each on 16 vCPUs (Intel Xeon)."]}